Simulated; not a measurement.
{"subject": "Diffusion of Si along the coincidence interface of Rh(111) with TiN(001)", "series": ["Solutes and the host's own atoms diffusing along the coincidence interface of Rh(111) with TiN(001), in which the moving element changes", "Diffusion of Si along interfaces of Rh (fcc), in which the liner or cap changes"], "method": "Plane-wave PAW r²SCAN, at a cutoff of 510 eV, with no spin–orbit coupling, zero-point energy, tunnelling or entropy. The periodic cell has 184 sites and one defect, 9.7 Å from its images. Its size is fixed, as are the atoms at its second interface, 13.3 Å away through the Rh and 8.7 Å on the other side. The perfect crystal's cell has 108 sites, and meshes that are about as dense. A learned potential proposed the defect's forms and the hops between them, some of several atoms at once, from 4.5 Å into the Rh, where heights are negative, to 1.0 Å beyond the interface. The guest wasn't tried on the sites of the TiN or inside that, where it may lie lower. An optimiser of ours then relaxed on r²SCAN's forces the forms that might be lowest, and the forms and saddles of the lowest routes, aiming at 0.03 eV/Å, on 4 k-points and with a Gaussian smearing of 0.25 eV. Those runs had no spin. It passed by those of the host's hops that the potential, corrected by the case's DFT results, put about 0.3 eV or more under their route's top. Hops in which atoms pass from site to site in a ring round the cell were left out. Each relaxed hop was traced from end to end, in steps that move no atom by more than about 1 Å, so a short one may have no points but its ends and its top. No frequencies were calculated. Each energy is a single point on 25 k-points, with a search for lower electronic states, extrapolated from a smearing of 0.15 eV. There the program solves a few k-points and interpolates to the rest, and the search's trials take a coarser mesh. The other methods are such single points on r²SCAN's deciding structures, on 25 k-points, scaled to their own volume of Rh: PBEsol (480 eV, lengths × 0.9943) and RPBE (480 eV, lengths × 1.0142). Lengths, charges and moments are r²SCAN's. A route is a chain of hops that carries Si on without end, at least partly along the named direction, and its migration barrier is its highest point over that defect's lowest form. A guest and its vacancy or extra atom travel together, within about half the cell's width, so routes on which they part are left out. Each activation energy counts from the lowest state in its own cell, so where the interface binds the mover it can have a higher one than the crystal and still carry more. An activation energy adds the cost of forming that defect from the lowest state of Si in the same cell, with the host's atoms taken from or given to the perfect crystal.", "known_errors": "In random cases without a gap, a second search, twice as hard and on another potential, changed the easiest direction's value by 0.03 eV on average (2% of the mean value), and by over 0.1 eV in 4 of 32, and the other direction's by 0.02 eV on average (1% of the mean value), and by over 0.1 eV in 3 of 32. In tests, mostly of metals' grain boundaries, a new search in a cell of about twice the area changed the easiest direction's value by 0.15 eV on average (8% of the mean value), and by over 0.1 eV in 7 of 12, and the other direction's by 0.13 eV on average (6% of the mean value), and by over 0.1 eV in 3 of 11. One ordered boundary or interface at 0 K isn't a real one, which is more disordered and has many routes.", "lab_check": "This sort missed its lab check, of activation energies along wires' interfaces. Differences between liners or caps were off by 0.39 eV, or 128% of their measured size. Real liners and caps are often amorphous, and ours are crystals.", "clean_interface": {"method": "r²SCAN", "surface_cells_of_wire_and_partner": [16, 11], "angle_between_their_shortest_lattice_vectors_deg": 4.3, "wire_strain_percent": 0, "partner_principal_strains_percent": [2.4, -0.8], "wire_thickness_A": 13.3, "partner_thickness_A": 8.7, "wire_atoms_in_a_full_layer": 16, "wire_atoms_added_at_the_interface": 0, "wires_outer_layers": [{"atoms": 16, "spacing_from_the_partners_first_layer_A": 2.33}], "pairs_across_the_interface": {"Rh-N": {"shortest_A": 2.12, "within_2.56_A": {"pairs_per_nm2": 5.0, "mean_A": 2.19}}, "Rh-Ti": {"shortest_A": 2.45, "within_3.62_A": {"pairs_per_nm2": 45.0, "mean_A": 2.95}}}, "work_of_separation_J_m2": 2.17, "work_of_parting_one_layer_within_the_wire_J_m2": 3.82, "found_by": "learned potentials' searches over translations and the number of the wire's atoms, with the lowest forms relaxed in r²SCAN. The orientation and termination were chosen, and the interface was kept sharp."}, "in_the_perfect_crystal": [{"defect": "Si on a site", "searched": {"PET-MAD": {"starts": 5, "forms": 1}, "r²SCAN": {"forms": 1}}, "forms": [{"form": "A", "Si": {"neighbours_A": {"Rh": [2.66, 2.66, 2.66, 2.66, 2.66, 2.66, 2.66, 2.66, 2.66, 2.66, 2.66, 2.66]}, "next_atom_beyond_those_A": 3.8, "Voronoi_volume_A3": 13.3, "from_the_nearest_Rh_site_A": 0.0, "Bader_charge_e": 0.66}, "over_the_lowest_form_eV": {"r²SCAN": 0.0}}], "lowest_form_over_the_lowest_state_of_Si_here_eV": {"r²SCAN": 0.0, "PBEsol": 0.0, "RPBE": 0.0}}, {"defect": "Si in place of Rh, with one Rh vacancy", "searched": {"PET-MAD": {"starts": 20, "forms": 5, "paths": 9}, "r²SCAN": {"forms": 1, "paths": 2}}, "forms": [{"form": "A", "Si": {"neighbours_A": {"Rh": [2.6, 2.6, 2.6, 2.6, 2.66, 2.66, 2.68, 2.68, 2.68, 2.68, 2.69]}, "next_atom_beyond_those_A": 3.75, "Voronoi_volume_A3": 14.1, "from_the_nearest_Rh_site_A": 0.04, "Bader_charge_e": 0.65}, "emptiest_Rh_site_before_it_was_emptied": {"neighbours_A": {"Rh": [2.69, 2.69, 2.69, 2.69, 2.69, 2.69, 2.69, 2.69, 2.69, 2.69, 2.69, 2.69]}, "next_atom_beyond_those_A": 3.8, "Voronoi_volume_A3": 13.7}, "nearest_atom_to_that_site_now_A": 2.61, "Si_to_that_A": 2.65, "over_the_lowest_form_eV": {"r²SCAN": 0.0}}], "lowest_form_over_the_lowest_state_of_Si_here_eV": {"r²SCAN": 1.71, "PBEsol": 1.93, "RPBE": 1.59}, "main_hops": [{"hop": 1, "between_forms": ["A", "A"], "atoms_that_move_A": [["Si", 2.61]], "Si_at_the_top": {"neighbours_A": {"Rh": [2.32, 2.32, 2.32, 2.32]}, "next_atom_beyond_those_A": 2.95, "Voronoi_volume_A3": 16.3, "Bader_charge_e": 1.23}, "top_over_its_two_ends_eV": {"r²SCAN": [0.42, 0.42]}, "top_over_the_lowest_form_eV": {"r²SCAN": 0.42}}, {"hop": 2, "between_forms": ["A", "A"], "atoms_that_move_A": [["Rh", 2.55]], "Rh_at_the_top": {"neighbours_A": {"Si": [2.28], "Rh": [2.44, 2.51, 2.71, 2.71, 2.72]}, "next_atom_beyond_those_A": 3.19, "Voronoi_volume_A3": 17.2, "Bader_charge_e": -0.29}, "top_over_its_two_ends_eV": {"r²SCAN": [1.15, 1.15]}, "top_over_the_lowest_form_eV": {"r²SCAN": 1.15}}], "lowest_route_in_any_direction": {"hops_in_a_repeat": 4, "repeat_A": 2.69, "highest_hop": 2, "migration_barrier_eV": {"r²SCAN": 1.15, "PBEsol": 1.31, "RPBE": 1.03}}}, {"defect": "Si as an interstitial, or on a site beside an interstitial Rh atom", "not_calculated": "The learned potential put this defect's forms, and any routes that it found, over 1 eV above another's."}], "at_the_interface": [{"defect": "Si on a site", "searched": {"PET-MAD": {"starts": 48, "forms": 32}, "r²SCAN": {"forms": 17}}, "forms": [{"form": "A", "Si": {"height_A": -1.6, "neighbours_A": {"Rh": [2.43, 2.43, 2.44, 2.46, 2.46, 2.65, 2.74, 2.75, 2.75], "Ti": [2.87]}, "next_atom_beyond_those_A": 3.25, "Voronoi_volume_A3": 13.3, "from_the_nearest_Rh_site_A": 0.29, "Bader_charge_e": 0.63}, "over_the_lowest_form_eV": {"r²SCAN": 0.0}}, {"form": "B", "Si": {"height_A": -3.5, "neighbours_A": {"Rh": [2.54, 2.57, 2.58, 2.61, 2.65, 2.65, 2.65, 2.66, 2.68, 2.7, 2.75, 2.91]}, "next_atom_beyond_those_A": 3.63, "Voronoi_volume_A3": 13.2, "from_the_nearest_Rh_site_A": 0.07, "Bader_charge_e": 0.68}, "over_the_lowest_form_eV": {"r²SCAN": 0.01}}, {"form": "C", "Si": {"height_A": -3.45, "neighbours_A": {"Rh": [2.54, 2.57, 2.58, 2.6, 2.6, 2.61, 2.67, 2.68, 2.72, 2.73, 2.74, 2.94]}, "next_atom_beyond_those_A": 3.63, "Voronoi_volume_A3": 13.3, "from_the_nearest_Rh_site_A": 0.08, "Bader_charge_e": 0.69}, "over_the_lowest_form_eV": {"r²SCAN": 0.01}}, {"form": "D", "Si": {"height_A": -3.53, "neighbours_A": {"Rh": [2.54, 2.56, 2.59, 2.61, 2.64, 2.65, 2.67, 2.68, 2.68, 2.7, 2.71, 2.77]}, "next_atom_beyond_those_A": 3.7, "Voronoi_volume_A3": 13.1, "from_the_nearest_Rh_site_A": 0.03, "Bader_charge_e": 0.69}, "over_the_lowest_form_eV": {"r²SCAN": 0.01}}, {"form": "E", "Si": {"height_A": -1.61, "neighbours_A": {"Rh": [2.37, 2.41, 2.42, 2.44, 2.47, 2.67, 2.71, 2.78, 2.82], "Ti": [2.8]}, "next_atom_beyond_those_A": 3.35, "Voronoi_volume_A3": 13.1, "from_the_nearest_Rh_site_A": 0.35, "Bader_charge_e": 0.72}, "over_the_lowest_form_eV": {"r²SCAN": 0.02}}, {"form": "F", "Si": {"height_A": -1.53, "neighbours_A": {"Rh": [2.39, 2.43, 2.47, 2.51, 2.56, 2.59, 2.65, 2.78, 2.96], "Ti": [2.88], "N": [3.07]}, "next_atom_beyond_those_A": 3.42, "Voronoi_volume_A3": 13.4, "from_the_nearest_Rh_site_A": 0.32, "Bader_charge_e": 0.67}, "over_the_lowest_form_eV": {"r²SCAN": 0.02}}, {"form": "G", "Si": {"height_A": -3.28, "neighbours_A": {"Rh": [2.48, 2.55, 2.61, 2.62, 2.64, 2.68, 2.71, 2.73, 2.73, 2.75, 2.84, 2.88]}, "next_atom_beyond_those_A": 3.68, "Voronoi_volume_A3": 13.6, "from_the_nearest_Rh_site_A": 0.07, "Bader_charge_e": 0.7}, "over_the_lowest_form_eV": {"r²SCAN": 0.03}}, {"form": "H", "Si": {"height_A": -1.5, "neighbours_A": {"Rh": [2.39, 2.43, 2.46, 2.53, 2.56, 2.59, 2.66, 2.81, 2.93], "Ti": [2.91]}, "next_atom_beyond_those_A": 3.06, "Voronoi_volume_A3": 13.4, "from_the_nearest_Rh_site_A": 0.3, "Bader_charge_e": 0.68}, "over_the_lowest_form_eV": {"r²SCAN": 0.04}}, {"form": "I", "Si": {"height_A": -3.39, "neighbours_A": {"Rh": [2.56, 2.56, 2.57, 2.58, 2.6, 2.63, 2.69, 2.7, 2.72, 2.73, 2.78, 2.95]}, "next_atom_beyond_those_A": 3.67, "Voronoi_volume_A3": 13.3, "from_the_nearest_Rh_site_A": 0.08, "Bader_charge_e": 0.69}, "over_the_lowest_form_eV": {"r²SCAN": 0.04}}, {"form": "J", "Si": {"height_A": -3.5, "neighbours_A": {"Rh": [2.52, 2.59, 2.6, 2.62, 2.63, 2.63, 2.66, 2.66, 2.69, 2.72, 2.73, 2.74]}, "next_atom_beyond_those_A": 3.73, "Voronoi_volume_A3": 13.1, "from_the_nearest_Rh_site_A": 0.04, "Bader_charge_e": 0.7}, "over_the_lowest_form_eV": {"r²SCAN": 0.05}}, {"form": "K", "Si": {"height_A": -3.38, "neighbours_A": {"Rh": [2.56, 2.56, 2.59, 2.6, 2.65, 2.66, 2.67, 2.69, 2.71, 2.71, 2.75, 2.82]}, "next_atom_beyond_those_A": 3.73, "Voronoi_volume_A3": 13.3, "from_the_nearest_Rh_site_A": 0.05, "Bader_charge_e": 0.7}, "over_the_lowest_form_eV": {"r²SCAN": 0.05}}, {"form": "L", "Si": {"height_A": -3.48, "neighbours_A": {"Rh": [2.53, 2.57, 2.6, 2.63, 2.63, 2.65, 2.67, 2.68, 2.7, 2.7, 2.72, 2.74]}, "next_atom_beyond_those_A": 3.73, "Voronoi_volume_A3": 13.1, "from_the_nearest_Rh_site_A": 0.04, "Bader_charge_e": 0.7}, "over_the_lowest_form_eV": {"r²SCAN": 0.06}}, {"form": "M", "Si": {"height_A": -1.48, "neighbours_A": {"Rh": [2.4, 2.44, 2.47, 2.52, 2.55, 2.6, 2.64, 2.84, 2.96], "N": [2.93], "Ti": [2.98]}, "next_atom_beyond_those_A": 3.21, "Voronoi_volume_A3": 13.4, "from_the_nearest_Rh_site_A": 0.52, "Bader_charge_e": 0.72}, "over_the_lowest_form_eV": {"r²SCAN": 0.08}}, {"form": "N", "Si": {"height_A": -3.52, "neighbours_A": {"Rh": [2.58, 2.6, 2.6, 2.62, 2.64, 2.67, 2.67, 2.68, 2.69, 2.69, 2.69, 2.7]}, "next_atom_beyond_those_A": 3.73, "Voronoi_volume_A3": 13.2, "from_the_nearest_Rh_site_A": 0.02, "Bader_charge_e": 0.67}, "over_the_lowest_form_eV": {"r²SCAN": 0.09}}, {"form": "O", "Si": {"height_A": -3.49, "neighbours_A": {"Rh": [2.54, 2.6, 2.61, 2.63, 2.64, 2.65, 2.65, 2.65, 2.7, 2.71, 2.72, 2.73]}, "next_atom_beyond_those_A": 3.72, "Voronoi_volume_A3": 13.1, "from_the_nearest_Rh_site_A": 0.03, "Bader_charge_e": 0.69}, "over_the_lowest_form_eV": {"r²SCAN": 0.09}}, {"form": "P", "Si": {"height_A": -3.5, "neighbours_A": {"Rh": [2.57, 2.61, 2.63, 2.64, 2.65, 2.65, 2.65, 2.68, 2.68, 2.68, 2.69, 2.73]}, "next_atom_beyond_those_A": 3.73, "Voronoi_volume_A3": 13.2, "from_the_nearest_Rh_site_A": 0.03, "Bader_charge_e": 0.66}, "over_the_lowest_form_eV": {"r²SCAN": 0.09}}], "lowest_form_over_the_lowest_state_of_Si_here_eV": {"r²SCAN": 0.0, "PBEsol": 0.0, "RPBE": 0.0}}, {"defect": "Si in place of Rh, with one Rh vacancy", "searched": {"PET-MAD": {"starts": 320, "forms": 319, "paths": 517}, "r²SCAN": {"forms": 22, "paths": 16, "further_tops_looked_at": 12}}, "forms": [{"form": "A", "Si": {"height_A": -1.61, "neighbours_A": {"Rh": [2.31, 2.33, 2.42, 2.43, 2.46, 2.49, 2.55, 2.72], "Ti": [2.81]}, "next_atom_beyond_those_A": 3.32, "Voronoi_volume_A3": 12.3, "from_the_nearest_Rh_site_A": 0.4, "Bader_charge_e": 0.95}, "emptiest_Rh_site_before_it_was_emptied": {"height_A": -1.32, "neighbours_A": {"Ti": [2.48, 3.29], "Rh": [2.62, 2.63, 2.66, 2.66, 2.67, 2.68, 2.68, 2.68, 2.69], "N": [2.99, 3.14]}, "next_atom_beyond_those_A": 3.67, "Voronoi_volume_A3": 13.8}, "nearest_atom_to_that_site_now_A": 1.95, "Si_to_that_A": 2.82, "host_atoms_well_off_their_sites": 1, "over_the_lowest_form_eV": {"r²SCAN": 0.0}}, {"form": "B", "Si": {"height_A": -1.6, "neighbours_A": {"Rh": [2.34, 2.37, 2.41, 2.41, 2.45, 2.48, 2.55, 2.64], "Ti": [2.87]}, "next_atom_beyond_those_A": 3.27, "Voronoi_volume_A3": 12.3, "from_the_nearest_Rh_site_A": 0.29, "Bader_charge_e": 0.93}, "emptiest_Rh_site_before_it_was_emptied": {"height_A": -1.31, "neighbours_A": {"Ti": [2.56, 2.96], "Rh": [2.61, 2.63, 2.64, 2.67, 2.67, 2.67, 2.68, 2.68, 2.7], "N": [3.01, 3.05]}, "next_atom_beyond_those_A": 3.73, "Voronoi_volume_A3": 13.7}, "nearest_atom_to_that_site_now_A": 1.82, "Si_to_that_A": 2.71, "host_atoms_well_off_their_sites": 2, "over_the_lowest_form_eV": {"r²SCAN": 0.03}}, {"form": "C", "Si": {"height_A": -1.63, "neighbours_A": {"Rh": [2.31, 2.38, 2.39, 2.44, 2.45, 2.49, 2.52, 2.68], "Ti": [2.72]}, "next_atom_beyond_those_A": 3.29, "Voronoi_volume_A3": 12.1, "from_the_nearest_Rh_site_A": 0.55, "Bader_charge_e": 0.86}, "emptiest_Rh_site_before_it_was_emptied": {"height_A": -1.27, "neighbours_A": {"Ti": [2.46, 3.2], "Rh": [2.63, 2.64, 2.66, 2.66, 2.66, 2.67, 2.7, 2.73, 2.78], "N": [3.08, 3.11]}, "next_atom_beyond_those_A": 3.59, "Voronoi_volume_A3": 14.0}, "nearest_atom_to_that_site_now_A": 1.87, "Si_to_that_A": 2.98, "host_atoms_well_off_their_sites": 1, "over_the_lowest_form_eV": {"r²SCAN": 0.16}}, {"form": "D", "Si": {"height_A": -1.62, "neighbours_A": {"Rh": [2.35, 2.38, 2.39, 2.43, 2.48, 2.5, 2.61, 2.68], "Ti": [2.77]}, "next_atom_beyond_those_A": 3.34, "Voronoi_volume_A3": 12.6, "from_the_nearest_Rh_site_A": 0.42, "Bader_charge_e": 0.8}, "emptiest_Rh_site_before_it_was_emptied": {"height_A": -1.3, "neighbours_A": {"Ti": [2.45], "Rh": [2.65, 2.65, 2.65, 2.66, 2.67, 2.67, 2.69, 2.7, 2.73]}, "next_atom_beyond_those_A": 3.04, "Voronoi_volume_A3": 14.0}, "nearest_atom_to_that_site_now_A": 2.24, "Si_to_that_A": 2.96, "over_the_lowest_form_eV": {"r²SCAN": 0.36}}, {"form": "E", "Si": {"height_A": -1.59, "neighbours_A": {"Rh": [2.25, 2.31, 2.36, 2.43, 2.49, 2.5, 2.58, 2.78]}, "next_atom_beyond_those_A": 3.06, "Voronoi_volume_A3": 12.3, "from_the_nearest_Rh_site_A": 0.42, "Bader_charge_e": 1.08}, "emptiest_Rh_site_before_it_was_emptied": {"height_A": -1.27, "neighbours_A": {"Ti": [2.46, 3.2], "Rh": [2.63, 2.64, 2.66, 2.66, 2.66, 2.67, 2.7, 2.73, 2.78], "N": [3.08, 3.11]}, "next_atom_beyond_those_A": 3.59, "Voronoi_volume_A3": 14.0}, "nearest_atom_to_that_site_now_A": 1.6, "Si_to_that_A": 2.91, "host_atoms_well_off_their_sites": 1, "over_the_lowest_form_eV": {"r²SCAN": 0.57}}, {"form": "F", "Si": {"height_A": -1.54, "neighbours_A": {"Rh": [2.42, 2.48, 2.49, 2.51, 2.57, 2.59, 2.75, 2.78], "Ti": [2.82]}, "next_atom_beyond_those_A": 3.24, "Voronoi_volume_A3": 14.6, "from_the_nearest_Rh_site_A": 0.25, "Bader_charge_e": 0.5}, "emptiest_Rh_site_before_it_was_emptied": {"height_A": -0.99, "neighbours_A": {"N": [2.29], "Ti": [2.56, 2.95], "Rh": [2.62, 2.66, 2.72, 2.73, 2.73, 2.77, 2.78, 2.88, 2.88]}, "next_atom_beyond_those_A": 3.22, "Voronoi_volume_A3": 13.9}, "nearest_atom_to_that_site_now_A": 2.36, "Si_to_that_A": 2.55, "over_the_lowest_form_eV": {"r²SCAN": 0.78}}], "lowest_form_over_the_lowest_state_of_Si_here_eV": {"r²SCAN": 0.41, "PBEsol": 0.44, "RPBE": 0.36}, "main_hops": [{"hop": 1, "between_forms": ["one that isn't listed", "one that isn't listed"], "atoms_that_move_A": [["Rh", 2.0]], "Rh_at_the_top": {"height_A": -0.96, "neighbours_A": {"Si": [2.33], "N": [2.4], "Ti": [2.51, 2.78], "Rh": [2.6, 2.7, 2.8]}, "next_atom_beyond_those_A": 3.0, "Voronoi_volume_A3": 15.9, "Bader_charge_e": -0.39}, "top_over_the_lowest_form_eV": {"r²SCAN": 1.41}}, {"hop": 2, "between_forms": ["one that isn't listed", "one that isn't listed"], "atoms_that_move_A": [["Rh", 2.71], ["Rh", 1.62], ["Rh", 0.8]], "Rh_at_the_top": {"height_A": -1.03, "neighbours_A": {"Si": [2.43], "Ti": [2.5, 2.78], "N": [2.52, 2.93], "Rh": [2.58, 2.61, 2.84, 2.91]}, "next_atom_beyond_those_A": 3.15, "Voronoi_volume_A3": 16.1, "Bader_charge_e": -0.35}, "top_over_the_lowest_form_eV": {"r²SCAN": 1.42}}, {"hop": 3, "between_forms": ["E", "C"], "atoms_that_move_A": [["Si", 3.34]], "Si_at_the_top": {"height_A": -1.56, "neighbours_A": {"Rh": [2.24, 2.25, 2.3, 2.55, 2.6], "N": [2.87]}, "next_atom_beyond_those_A": 3.2, "Voronoi_volume_A3": 15.7, "Bader_charge_e": 1.24}, "top_over_its_two_ends_eV": {"r²SCAN": [0.85, 1.26]}, "top_over_the_lowest_form_eV": {"r²SCAN": 1.42}}, {"hop": 4, "between_forms": ["D", "F"], "atoms_that_move_A": [["Rh", 2.57]], "Rh_at_the_top": {"height_A": -1.2, "neighbours_A": {"Ti": [2.4], "Si": [2.47], "Rh": [2.5, 2.55]}, "next_atom_beyond_those_A": 2.81, "Voronoi_volume_A3": 16.5, "Bader_charge_e": -0.33}, "top_over_its_two_ends_eV": {"r²SCAN": [1.18, 0.76]}}], "lowest_route_along_[-101]": {"hops_in_a_repeat": 19, "repeat_A": {"[-101]": 2.69, "[1-21]": 9.31}, "highest_hop": 4, "migration_barrier_eV": {"RPBE": 1.43}}, "lowest_route_along_[1-21]": {"hops_in_a_repeat": 19, "repeat_A": {"[-101]": 2.69, "[1-21]": 9.31}, "highest_hop": 4, "migration_barrier_eV": {"RPBE": 1.43}}}, {"defect": "Si as an interstitial, or on a site beside an interstitial Rh atom", "searched": {"PET-MAD": {"starts": 348, "forms": 97, "paths": 1445}, "r²SCAN": {"forms": 19, "paths": 12, "further_tops_looked_at": 39}}, "forms": [{"form": "A", "Si": {"height_A": -1.94, "neighbours_A": {"Rh": [2.19, 2.22, 2.22, 2.27, 2.32, 2.32]}, "next_atom_beyond_those_A": 2.86, "Voronoi_volume_A3": 11.2, "from_the_nearest_Rh_site_A": 1.76, "Bader_charge_e": 1.72}, "over_the_lowest_form_eV": {"r²SCAN": 0.0}}, {"form": "B", "Si": {"height_A": -1.96, "neighbours_A": {"Rh": [2.19, 2.22, 2.22, 2.29, 2.31, 2.31]}, "next_atom_beyond_those_A": 2.79, "Voronoi_volume_A3": 11.2, "from_the_nearest_Rh_site_A": 1.58, "Bader_charge_e": 1.71}, "over_the_lowest_form_eV": {"r²SCAN": 0.05}}, {"form": "C", "Si": {"height_A": -2.14, "neighbours_A": {"Rh": [2.16, 2.22, 2.23, 2.24, 2.26, 2.27]}, "next_atom_beyond_those_A": 3.02, "Voronoi_volume_A3": 10.9, "from_the_nearest_Rh_site_A": 1.77, "Bader_charge_e": 1.83}, "over_the_lowest_form_eV": {"r²SCAN": 0.37}}], "lowest_form_over_the_lowest_state_of_Si_here_eV": {"r²SCAN": 1.45, "PBEsol": 1.73, "RPBE": 1.19}, "main_hops": [{"hop": 1, "between_forms": ["B", "C"], "atoms_that_move_A": [["Si", 2.9]], "Si_at_the_top": {"height_A": -1.83, "neighbours_A": {"Rh": [2.12, 2.17, 2.36, 2.37, 2.42, 2.45]}, "next_atom_beyond_those_A": 2.79, "Voronoi_volume_A3": 11.9, "Bader_charge_e": 1.55}, "top_over_its_two_ends_eV": {"r²SCAN": [1.38, 1.05]}, "top_over_the_lowest_form_eV": {"r²SCAN": 1.42}}], "lowest_route_along_[-101]": {"hops_in_a_repeat": 4, "repeat_A": {"[-101]": 2.69, "[1-21]": 9.31}, "highest_hop": 1, "migration_barrier_eV": {"r²SCAN": 1.42, "RPBE": 1.31}}, "lowest_route_along_[1-21]": {"hops_in_a_repeat": 4, "repeat_A": {"[-101]": 2.69, "[1-21]": 9.31}, "highest_hop": 1, "migration_barrier_eV": {"r²SCAN": 1.42, "RPBE": 1.31}}}], "result": {"in the perfect crystal": {"carried_in_r²SCAN_by": "Si in place of Rh, with one Rh vacancy", "activation_energy_eV": {"r²SCAN": 2.85, "PBEsol": 3.24, "RPBE": 2.62}}, "along [-101]": {"carried_in_r²SCAN_by": "Si in place of Rh, with one Rh vacancy", "activation_energy_eV": {"r²SCAN": 1.95, "PBEsol": 1.98, "RPBE": 1.79}}, "along [1-21]": {"carried_in_r²SCAN_by": "Si in place of Rh, with one Rh vacancy", "activation_energy_eV": {"r²SCAN": 1.95, "PBEsol": 1.98, "RPBE": 1.79}}, "segregation_energy_eV_negative_if_bound": {"r²SCAN": -0.16, "PBEsol": -0.36, "RPBE": -0.27}, "easiest_top_over_the_lowest_state_in_the_perfect_crystal_eV": {"r²SCAN": 1.79, "PBEsol": 1.62, "RPBE": 1.52}, "easiest_direction_less_the_perfect_crystal_eV": {"r²SCAN": -0.91, "PBEsol": -1.26, "RPBE": -0.83}, "agreement": "The methods agree on the sign. In r²SCAN, PBEsol and RPBE the activation energy is lower along the interface. They span 0.43 eV, or 34% of the largest.", "with_the_segregation_energy_counted": {"about": "That difference plus the segregation energy is the change in the activation energy of the flux of Si, while it's dilute and in equilibrium with the perfect crystal. A strongly bound one soon fills its sites, and then gains less.", "easiest_direction_less_the_perfect_crystal_eV": {"r²SCAN": -1.07, "PBEsol": -1.62, "RPBE": -1.1}, "agreement": "The methods agree on the sign. In r²SCAN, PBEsol and RPBE that flux has a lower activation energy along the interface. They span 0.55 eV, or 34% of the largest."}, "log10_rates": {"about": "The common logarithm of (kT/h) exp(−E/kT), per second, with that activation energy as E. The prefactor is assumed, and entropies and correlation are left out, so it may be off by a few powers of ten.", "at_100_C": {"easiest direction": {"r²SCAN": -13.4, "PBEsol": -13.9, "RPBE": -11.3, "spread": 2.6}, "perfect crystal": {"r²SCAN": -25.6, "PBEsol": -30.9, "RPBE": -22.5, "spread": 8.4}}, "at_400_C": {"easiest direction": {"r²SCAN": -1.5, "PBEsol": -1.7, "RPBE": -0.3, "spread": 1.4}, "perfect crystal": {"r²SCAN": -8.2, "PBEsol": -11.1, "RPBE": -6.5, "spread": 4.6}}}}, "structures": {"of": "Si in place of Rh, with one Rh vacancy, at the interface, relaxed in r²SCAN", "cell_A": [[-2.6874, 9.3093, 0.0], [-10.7495, 0.0, 0.0], [0.4083, 1.3822, 21.9983]], "interface_at_z_A": 11.0, "symbols": "Ti N Ti N Ti N Ti N Ti N Ti N Ti N Ti N Ti N Ti N Ti N Rh Rh Rh Rh Rh Rh Rh Rh Rh Rh Rh Rh Rh Rh Rh Rh Ti N Ti N Ti N Ti N Ti N Ti N Ti N Ti N Ti N Ti N Ti N Ti N Ti N Ti N Ti N Ti N Ti N Ti N Ti N Ti N Ti N Ti N Ti N Ti N Ti N Ti N Ti N Ti N Ti N Ti N Ti N Ti N Ti N Rh Rh Rh Rh Rh Rh Rh Rh Rh Rh Rh Rh Rh Rh Rh Rh Rh Rh Rh Rh Rh Rh Rh Rh Rh Rh Rh Rh Rh Rh Rh Rh Rh Rh Rh Rh Rh Rh Rh Rh Rh Rh Rh Rh Rh Rh Rh Rh Rh Rh Rh Rh Rh Rh Rh Rh Rh Rh Rh Rh Rh Rh Rh Rh Rh Rh Rh Rh Rh Rh Rh Rh Rh Rh Rh Rh Rh Rh Si", "lowest_form_A": [[7.89, -3.77, 18.52], [9.98, -4.24, 18.52], [10.33, -2.04, 18.58], [1.68, -2.5, 18.47], [9.61, -6.38, 18.53], [11.68, -6.76, 18.55], [12.03, -4.56, 18.64], [3.41, -5.01, 18.53], [3.79, -2.94, 18.59], [5.83, -3.29, 18.49], [8.59, 0.44, 18.55], [10.68, 0.02, 18.56], [3.0, -7.14, 18.62], [5.12, -7.55, 18.54], [5.5, -5.48, 18.55], [7.53, -5.84, 18.49], [2.09, -0.39, 18.62], [4.13, -0.77, 18.51], [7.22, -7.97, 18.54], [6.56, 0.89, 18.38], [6.18, -1.16, 18.54], [8.28, -1.7, 18.51], [5.76, -7.29, 20.66], [4.38, -4.93, 20.77], [3.11, -2.59, 20.96], [1.81, -0.27, 21.0], [8.55, -7.26, 20.82], [7.18, -5.03, 20.66], [5.83, -2.7, 20.61], [4.49, -0.32, 20.63], [11.23, -7.2, 20.64], [9.87, -4.83, 20.61], [8.54, -2.48, 20.64], [7.21, -0.22, 20.82], [3.15, -7.24, 21.02], [12.56, -4.92, 21.0], [11.26, -2.58, 20.88], [9.95, -0.22, 20.7], [1.69, -2.49, 12.08], [3.79, -2.92, 12.19], [4.16, -0.8, 12.1], [6.24, -1.22, 12.17], [3.41, -5.01, 12.1], [5.49, -5.44, 12.2], [5.86, -3.35, 12.14], [7.94, -3.76, 12.28], [8.31, -1.72, 11.82], [10.36, -2.05, 12.24], [5.11, -7.56, 12.13], [7.19, -7.98, 12.2], [7.57, -5.86, 12.11], [9.64, -6.3, 12.29], [10.01, -4.18, 12.06], [12.09, -4.59, 12.31], [9.3, -8.37, 12.15], [8.66, 0.47, 12.19], [11.73, -6.63, 12.08], [3.06, -7.16, 12.16], [10.72, 0.07, 12.16], [2.09, -0.4, 12.19], [3.77, -2.92, 14.3], [5.85, -3.33, 14.26], [6.24, -1.22, 14.26], [8.29, -1.64, 14.24], [5.48, -5.45, 14.31], [7.56, -5.86, 14.27], [7.92, -3.73, 14.29], [10.01, -4.18, 14.29], [10.35, -2.06, 14.28], [1.69, -2.48, 14.27], [7.18, -7.99, 14.29], [6.58, 0.9, 14.23], [9.65, -6.27, 14.3], [11.72, -6.71, 14.27], [12.08, -4.58, 14.31], [3.4, -5.03, 14.27], [8.66, 0.45, 14.27], [10.73, 0.05, 14.27], [3.03, -7.14, 14.32], [5.11, -7.57, 14.25], [2.06, -0.39, 14.3], [4.14, -0.8, 14.24], [5.83, -3.31, 16.39], [7.92, -3.76, 16.43], [8.29, -1.67, 16.41], [10.36, -2.07, 16.44], [7.55, -5.86, 16.38], [9.63, -6.3, 16.43], [10.0, -4.2, 16.43], [12.07, -4.61, 16.47], [1.69, -2.49, 16.43], [3.76, -2.9, 16.43], [6.58, 0.89, 16.34], [8.65, 0.46, 16.41], [11.71, -6.72, 16.41], [3.03, -7.15, 16.45], [3.39, -5.03, 16.42], [5.47, -5.45, 16.43], [10.72, 0.04, 16.41], [2.05, -0.37, 16.44], [5.1, -7.57, 16.4], [7.18, -7.98, 16.41], [4.12, -0.78, 16.38], [6.21, -1.22, 16.4], [4.0, -0.14, 0.96], [5.36, -7.11, 0.97], [4.04, -4.77, 1.07], [2.71, -2.42, 1.14], [6.72, -0.11, 1.0], [8.06, -7.1, 0.98], [6.72, -4.79, 0.92], [5.36, -2.47, 0.94], [9.4, -0.12, 1.06], [10.73, -7.09, 1.03], [9.4, -4.74, 0.98], [8.07, -2.42, 0.98], [1.37, -0.1, 1.17], [2.71, -7.1, 1.18], [12.11, -4.77, 1.17], [10.76, -2.45, 1.11], [5.35, -0.91, 3.18], [6.7, -7.89, 3.2], [5.36, -5.56, 3.21], [4.04, -3.22, 3.26], [8.03, -0.9, 3.21], [9.37, -7.89, 3.19], [8.03, -5.56, 3.17], [6.7, -3.23, 3.15], [10.74, -0.9, 3.28], [12.06, -7.89, 3.26], [10.71, -5.56, 3.23], [9.37, -3.22, 3.21], [2.7, -0.89, 3.31], [4.04, -7.89, 3.35], [2.7, -5.55, 3.31], [1.34, -3.22, 3.29], [6.67, -1.7, 5.37], [8.01, -8.68, 5.42], [6.66, -6.34, 5.39], [5.34, -4.01, 5.46], [9.37, -1.69, 5.41], [10.71, -8.68, 5.42], [9.36, -6.36, 5.38], [8.01, -4.02, 5.38], [1.33, -1.66, 5.5], [2.65, -8.66, 5.48], [12.07, -6.34, 5.41], [10.72, -4.01, 5.39], [4.01, -1.68, 5.53], [5.35, -8.66, 5.57], [4.02, -6.33, 5.52], [2.68, -3.99, 5.5], [8.0, -2.45, 7.56], [6.67, -0.18, 7.59], [7.96, -7.14, 7.56], [6.66, -4.82, 7.6], [10.69, -2.47, 7.57], [9.35, -0.16, 7.66], [10.73, -7.17, 7.6], [9.36, -4.81, 7.5], [2.66, -2.43, 7.73], [1.26, -0.1, 7.78], [2.62, -7.11, 7.64], [12.04, -4.8, 7.56], [5.34, -2.46, 7.74], [3.98, -0.16, 7.82], [5.32, -7.13, 7.85], [4.03, -4.77, 7.72], [9.34, -3.34, 9.69], [8.64, 0.92, 10.15], [8.08, -5.6, 9.71], [11.94, -3.28, 9.79], [10.45, -1.06, 9.88], [10.72, -5.64, 9.76], [3.98, -3.07, 10.1], [2.38, -0.75, 10.11], [3.47, -7.84, 10.08], [2.59, -5.47, 9.74], [6.78, -3.31, 9.76], [5.97, -0.87, 10.12], [6.88, -8.0, 10.11], [5.33, -5.6, 10.09], [9.2, -7.87, 9.39]], "top_of_the_easiest_route_A": [[7.89, -3.77, 18.52], [9.98, -4.24, 18.52], [10.33, -2.04, 18.58], [1.68, -2.5, 18.47], [9.61, -6.38, 18.53], [11.68, -6.76, 18.55], [12.03, -4.56, 18.64], [3.41, -5.01, 18.53], [3.79, -2.94, 18.59], [5.83, -3.29, 18.49], [8.59, 0.44, 18.55], [10.68, 0.02, 18.56], [3.0, -7.14, 18.62], [5.12, -7.55, 18.54], [5.5, -5.48, 18.55], [7.53, -5.84, 18.49], [2.09, -0.39, 18.62], [4.13, -0.77, 18.51], [7.22, -7.97, 18.54], [6.56, 0.89, 18.38], [6.18, -1.16, 18.54], [8.28, -1.7, 18.51], [5.76, -7.29, 20.66], [4.38, -4.93, 20.77], [3.11, -2.59, 20.96], [1.81, -0.27, 21.0], [8.55, -7.26, 20.82], [7.18, -5.03, 20.66], [5.83, -2.7, 20.61], [4.49, -0.32, 20.63], [11.23, -7.2, 20.64], [9.87, -4.83, 20.61], [8.54, -2.48, 20.64], [7.21, -0.22, 20.82], [3.15, -7.24, 21.02], [12.56, -4.92, 21.0], [11.26, -2.58, 20.88], [9.95, -0.22, 20.7], [1.7, -2.42, 12.15], [3.8, -2.87, 12.19], [4.21, -0.74, 12.04], [6.22, -1.19, 12.24], [3.4, -4.99, 12.08], [5.47, -5.41, 12.2], [5.86, -3.27, 12.13], [7.93, -3.71, 12.27], [8.3, -1.65, 12.12], [10.37, -1.96, 12.19], [5.06, -7.52, 12.16], [7.19, -7.94, 12.14], [7.52, -5.82, 12.07], [9.66, -6.22, 12.13], [10.03, -4.13, 12.11], [12.09, -4.51, 12.22], [9.34, -8.32, 12.05], [8.68, 0.56, 12.2], [11.78, -6.61, 12.16], [3.04, -7.09, 12.27], [10.72, 0.17, 12.16], [2.09, -0.36, 12.18], [3.78, -2.88, 14.29], [5.85, -3.3, 14.27], [6.22, -1.16, 14.27], [8.3, -1.6, 14.24], [5.47, -5.43, 14.3], [7.56, -5.84, 14.25], [7.93, -3.72, 14.29], [10.01, -4.14, 14.27], [10.37, -2.02, 14.3], [1.7, -2.44, 14.27], [7.19, -7.96, 14.26], [6.58, 0.95, 14.22], [9.64, -6.25, 14.28], [11.71, -6.67, 14.28], [12.08, -4.54, 14.31], [3.41, -4.98, 14.27], [8.65, 0.52, 14.29], [10.74, 0.09, 14.28], [3.04, -7.1, 14.35], [5.12, -7.54, 14.27], [2.08, -0.35, 14.3], [4.14, -0.76, 14.22], [5.83, -3.29, 16.39], [7.92, -3.75, 16.43], [8.28, -1.65, 16.38], [10.36, -2.05, 16.43], [7.55, -5.84, 16.37], [9.63, -6.28, 16.41], [10.0, -4.19, 16.41], [12.07, -4.59, 16.45], [1.69, -2.47, 16.42], [3.77, -2.89, 16.42], [6.57, 0.91, 16.35], [8.65, 0.48, 16.42], [11.71, -6.7, 16.41], [3.03, -7.13, 16.47], [3.4, -5.01, 16.43], [5.47, -5.43, 16.43], [10.72, 0.07, 16.42], [2.05, -0.35, 16.44], [5.1, -7.56, 16.4], [7.18, -7.96, 16.4], [4.13, -0.76, 16.38], [6.2, -1.2, 16.42], [3.99, -0.18, 0.95], [5.34, -7.15, 0.98], [4.03, -4.82, 1.07], [2.69, -2.47, 1.15], [6.71, -0.15, 1.01], [8.05, -7.14, 0.99], [6.71, -4.84, 0.91], [5.35, -2.52, 0.94], [9.39, -0.16, 1.06], [10.72, -7.13, 1.03], [9.39, -4.78, 0.97], [8.05, -2.47, 1.0], [1.35, -0.15, 1.17], [2.7, -7.14, 1.18], [12.09, -4.82, 1.18], [10.74, -2.49, 1.11], [5.34, -0.98, 3.18], [6.69, -7.95, 3.2], [5.35, -5.62, 3.23], [4.0, -3.29, 3.28], [8.03, -0.97, 3.21], [9.37, -7.95, 3.19], [8.03, -5.63, 3.16], [6.68, -3.31, 3.15], [10.72, -0.97, 3.28], [12.06, -7.95, 3.26], [10.7, -5.62, 3.26], [9.36, -3.29, 3.22], [2.67, -0.96, 3.31], [4.04, -7.94, 3.33], [2.67, -5.62, 3.32], [1.32, -3.29, 3.31], [6.67, -1.79, 5.36], [8.0, -8.76, 5.38], [6.68, -6.45, 5.44], [5.32, -4.09, 5.44], [9.39, -1.78, 5.43], [10.73, -8.76, 5.4], [9.36, -6.46, 5.43], [8.01, -4.14, 5.34], [1.31, -1.76, 5.53], [2.67, -8.75, 5.45], [12.05, -6.44, 5.47], [10.71, -4.11, 5.45], [3.99, -1.76, 5.52], [5.35, -8.74, 5.54], [4.01, -6.41, 5.51], [2.65, -4.08, 5.52], [7.99, -2.61, 7.49], [6.71, -0.28, 7.45], [8.03, -7.3, 7.65], [6.62, -4.89, 7.55], [10.72, -2.62, 7.69], [9.4, -0.25, 7.67], [10.71, -7.25, 7.7], [9.34, -4.96, 7.57], [2.64, -2.54, 7.8], [1.29, -0.23, 7.72], [2.65, -7.22, 7.62], [12.03, -4.92, 7.64], [5.3, -2.56, 7.67], [4.02, -0.24, 7.79], [5.34, -7.2, 7.8], [3.97, -4.87, 7.79], [9.22, -3.51, 9.72], [7.78, -5.66, 9.7], [11.85, -3.59, 9.99], [10.42, -1.26, 10.08], [11.56, -8.33, 10.09], [10.32, -5.98, 10.05], [3.92, -3.18, 10.12], [2.39, -1.01, 10.06], [3.66, -8.09, 9.91], [2.31, -5.88, 9.84], [6.64, -3.26, 9.76], [6.11, 0.36, 9.8], [6.45, -7.99, 10.08], [5.11, -5.66, 10.09], [7.96, -1.22, 9.39]]}, "run_times": ["search for forms and paths on the learned potential PET-MAD, 32 runs (107 to 185 atoms): 2 to 4,745 s each on 8 vCPUs (AMD EPYC, Intel Xeon).", "search for forms and paths on the learned potential PET-MAD, 2 runs (183 to 185 atoms): 4,887 to 9,020 s each on 16 vCPUs (Intel Xeon).", "force constants on the learned potential PET-MAD, from which DFT's optimiser starts, 26 runs (183 to 185 atoms): 51 to 448 s each on 8 vCPUs (AMD EPYC, Intel Xeon).", "r²SCAN relaxations of forms, paths and saddles in the DFT code, 37 runs (183 to 185 atoms): 12 to 226 s each on one H100.", "r²SCAN single point, with a search for lower electronic states, in the DFT code, 35 runs (107 to 185 atoms): 37 to 85 s each on one H100.", "PBEsol stresses of the perfect crystal, for its lattice, in the DFT code (1 atoms): 6 s on 16 vCPUs (AMD EPYC).", "PBEsol single point, with a search for lower electronic states, in the DFT code, 25 runs (107 to 185 atoms): 21 to 37 s each on one H100.", "RPBE stresses of the perfect crystal, for its lattice, in the DFT code (1 atoms): 5 s on 16 vCPUs (AMD EPYC).", "RPBE single point, with a search for lower electronic states, in the DFT code, 25 runs (107 to 185 atoms): 23 to 39 s each on one H100.", "r²SCAN single point, with a search for lower electronic states, in the DFT code (184 atoms): 64 s on one H200.", "PBEsol single point, with a search for lower electronic states, in the DFT code, 2 runs (108 to 184 atoms): 21 to 29 s each on one H200.", "RPBE single point, with a search for lower electronic states, in the DFT code, 2 runs (108 to 184 atoms): 22 to 34 s each on one H200.", "r²SCAN relaxations of forms, paths and saddles in the DFT code, 4 runs (107 to 108 atoms): 342 to 453 s each on 8 vCPUs (AMD EPYC, Intel Xeon)."]}